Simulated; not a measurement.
{"formula": "CaMgSe2", "space_group": "R-3m", "property": "point defect", "of": {"defect": "Ca vacancy"}, "method": {"name": "HSE06 supercell at one k-point, with the atoms held where r²SCAN left them after a search in PBEsol, and corrected for its size", "program": "VASP 6.6.1, with our DFT code for the band gap and the permittivities, and pydefect 0.10.1 for the correction", "known_error": "This sort of defect wasn't checked systematically, but donors' levels deeper than 0.1 eV were 0.3 eV from measured ones on average, and anion vacancies' 0.5 eV; it binds localised holes less deeply than our study in r²SCAN, by up to 2 eV in the widest gaps."}, "notes": ["Charges from +4 to −2 were calculated, in a supercell of 48 atoms whose images lie 10.7 Å apart. There, at one mean-value k-point, away from Γ, VASP relaxed 27 defect structures with PBEsol, and then, with r²SCAN, the best at each charge that the defect held. A relaxation stops, often at its first step in the second functional, once it is predicted to gain under 4 meV more in the first or 8 meV in the second, and that gain is counted. One that runs out of steps may have up to 50 meV left. The size correction (after Kumagai and Oba) uses a static permittivity of 13.6 to 13.7 by axis.", "At a charge of 0 or above, the vacancy's holes can bond the anions around it in many ways. So further starting structures brought those anions together, or moved one towards the empty site. The most promising new structures, if any, were also relaxed in r²SCAN, and count where it finds them clearly lower. A still lower one isn't ruled out.", "Only the nearest neighbours are listed, so longer bonds may be left out.", "The remaining notes are on the crystal's structure and ground state.", "The gap in r²SCAN is typically 20 to 30% too narrow, by our tests."], "caution": "Some of these results are doubtful; see the notes after them.", "values": {"host_band_gap_eV": 3.37, "stable_charges": null, "transition_levels": [{"charges": "+2/-2", "above_valence_band_eV": null, "below_conduction_band_eV": null}]}, "structure": {"cell": {"a": 4.034, "c": 19.771}, "sites": [["Ca", "3a", 0, 0, 0], ["Mg", "3b", 0, 0, 0.5], ["Se", "6c", 0, 0, 0.2433]], "relaxed_in": "r²SCAN", "starting_structure": "a calculated one from the Alexandria database"}, "ground_state": {"method": "r²SCAN", "program": "our DFT code", "energy_above_hull_meV_per_atom": 27, "magnetic_order": "none"}, "notes_on_the_results": {"notes": ["VASP then ran HSE06 on four of the defect's structures and on the perfect cell, with the atoms held. Those are the states that were stable in r²SCAN or might become so, and the hybrid hasn't tested any other charge. The valence-band top is the perfect cell's highest level, moved by r²SCAN's step from its k-point to the true top, and the gap of 3.4 eV is HSE06's by our DFT code.", "As the Fermi level rises through the gap, the defect's charge seems to go from +2 to −2. (+2/−2) isn't settled: at a charge of −1, the study in r²SCAN, with self-interaction taken out, traps its hole, and the hybrid binds it less than that study does, and by under 0.6 eV if at all, on a structure from that study. Whatever that state's energy, the charges 0 and −2 cross 0.44 eV above the valence-band top and 2.92 eV below the conduction-band bottom. The charge of +2 may not be stable at all, since the state at a charge of −1 may lie lower.", "Counting from the valence-band top, the study from r²SCAN's energies, in the same gap, has (+2/−1) at 0.46 eV; (−1/−2) at 0.56 eV. That study's energy at a charge of −1 isn't plain r²SCAN's, whose self-interaction tends to spread a carrier. The trapped hole's energy is taken from its orbital, as calculated in the same structure without that carrier.", "At a charge of −2, its 6 nearest Se (at first 2.93 Å away) move about 0.05 Å outwards. At a charge of +2, one Se atom nearby moves 2.5 Å, into the empty site, and then has 2 Se at 2.46 to 2.48 Å.", "With self-interaction taken out, the study in r²SCAN traps a hole 0.56 eV from the valence-band top, at a charge of −1. Methods can differ by half an eV or more on such a carrier, even on one structure.", "These further numbers aren't settled. A state at a charge of −1 isn't counted, since a carrier is bound less than in r²SCAN with its self-interaction taken out. If it is counted, then by HSE06's own states, at +2, 0, −1 and −2, the metastable (−1/−2) lies 0.23 eV above the valence-band top, and (+2/−2) lies 0.53 eV above the valence-band top. The energy of so spread a hole depends on the cell. At its one k-point, the perfect crystal's highest filled level lies 0.18 eV below the valence-band top, and the hole gains up to 0.12 eV by exchange with itself.", "HSE06 often makes so wide a gap too narrow, by a few tenths of an eV or, in the widest, by over 2 eV, so levels may lie further from one edge or both than is given, and one just inside the true gap may be missed."]}, "run_times": {"this_property": ["Our DFT code, r²SCAN single point (4 atoms, 108 k-points): 3 s on 4 vCPUs (Intel Xeon).", "Our DFT code, HSE06 single point (4 atoms, 108 k-points): 6 s on 16 vCPUs (Intel Xeon).", "Our DFT code, r²SCAN single point with band energies (4 atoms, 196 k-points, bands at 4 k-points): 4 s on 4 vCPUs (Intel Xeon).", "Our DFT code, r²SCAN DFPT Γ-point phonons, permittivity and Born charges with their ground state (4 atoms, 108 k-points, further k-points of its own for the field's response): 26 s on 4 vCPUs (AMD EPYC).", "pydefect, finite-size charge corrections, 34 runs: 1 to 4 s each on 4 vCPUs, summing to 74 s.", "Its runs, timed or not, include those on the perfect crystal, and the semilocal search for the defect's structures."]}}